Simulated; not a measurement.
{"formula": "La4Bi2AsP", "space_group": "P2/m", "property": "orbital make-up of the electronic states", "method": {"name": "r²SCAN+rVV10, with Löwdin's projections of the states", "program": "our DFT code", "known_error": "In our tests on 61 crystals, our DFT code and VASP agreed within 0.05 eV on a centre and 1 point on a share nine times in ten, but another choice of orbitals often changes a share by 10 to 60% of itself, and typically moves a centre by 0.1 eV, or by 0.3 for an early metal's d and 0.7 for a metal's p."}, "notes": ["Our DFT code projects the states on free atoms' orbitals, made orthogonal by Löwdin's method, and our own script averages over energy, so counts and shares are approximate.", "A shell's centre is the mean energy of the middle 80% of its filled states, over all its element's atoms, and its marks are the means around their 10% and 90% points. Its count includes its share of the bonds, so a formally empty shell has one too.", "Energies are from the Fermi level, and states are counted down to −12 eV, or −17 for La 5d, Bi 6s, Bi 6p, As 4s, As 4p and P 3p. A shell may have gaps between its marks, so its centre is a mean and needn't be a level. Weight in a distant band can pull a mark far out, and the centre too.", "Densities of states are of both spins, and are converged to about 5%, except beside narrow peaks and in dips. Those at the Fermi level are averaged over about 0.1 eV, so beside a steep edge they take in its tail.", "The rest of the states lies in shells that aren't named, such as most elements' outer s, or in no orbital, as between the atoms. Most metals' empty p shells aren't projected on, so their neighbours' counts and shares take in part of that weight.", "The d shell of La is wide enough to take in part of the neighbours' states, so its weight in the filled states and at the Fermi level can be too high.", "The f shell of La is empty in the free atom, so its count is mixed in from other states, and its weight in the filled states and at the Fermi level depends much on the projection.", "These states are calculated without spin–orbit coupling, which would split Bi 6p."], "structure": {"cell": {"a": 7.76, "b": 4.477, "c": 7.85, "beta": 109.23}, "sites": [["La", "2m", 0.2456, 0, 0.7292], ["La", "2n", 0.2601, 0.5, 0.2725], ["Bi", "1a", 0, 0, 0], ["Bi", "1e", 0.5, 0.5, 0], ["As", "1f", 0, 0.5, 0.5], ["P", "1g", 0.5, 0, 0.5]], "relaxed_in": "r²SCAN+rVV10", "starting_structure": "a calculated one from the Alexandria database"}, "values": {"filled_shells": {"La 5d": {"electrons_per_atom": 1.9, "centre_eV": null, "lower_mark_eV": null, "upper_mark_eV": -0.8}, "La 4f": {"electrons_per_atom": 0.2, "centre_eV": -1.27, "lower_mark_eV": -4.0, "upper_mark_eV": -0.4}, "Bi 6s": {"electrons_per_atom": 1.6, "centre_eV": -10.04, "lower_mark_eV": -10.3, "upper_mark_eV": -9.7}, "Bi 6p": {"electrons_per_atom": 3.7, "centre_eV": -1.47, "lower_mark_eV": -2.7, "upper_mark_eV": -0.6}, "As 4s": {"electrons_per_atom": 1.5, "centre_eV": -9.92, "lower_mark_eV": -10.2, "upper_mark_eV": -9.7}, "As 4p": {"electrons_per_atom": 3.9, "centre_eV": -2.01, "lower_mark_eV": -2.9, "upper_mark_eV": -1.1}, "P 3p": {"electrons_per_atom": 3.9, "centre_eV": -2.06, "lower_mark_eV": -2.9, "upper_mark_eV": -1.2}}, "states_at_the_fermi_level_per_eV_per_atom": 0.089, "mean_states_per_eV_per_atom_in_ranges_from_the_fermi_level": {"−1.5 to 0 eV": 0.73, "−0.3 to 0 eV": 0.11, "0 to 0.3 eV": 0.099, "0 to 1.5 eV": 0.34}, "shares_at_the_fermi_level_percent": {"La 5d": 47, "Bi 6p": 29, "La 4f": 11, "As 4p": 6, "P 3p": 5, "the rest": 2}, "states_at_the_fermi_level_per_eV_per_atom_of_its_element": {"La 5d": 0.083, "La 4f": 0.019, "Bi 6s": 0.0, "Bi 6p": 0.1, "As 4s": 0.0, "As 4p": 0.04, "P 3p": 0.037}}, "ground_state": {"method": "r²SCAN+rVV10", "program": "our DFT code", "energy_above_hull_meV_per_atom": 33, "magnetic_order": "none"}, "notes_on_the_results": {"notes": ["Part of La 5d lies far down, among the s bands, which pull its lower mark down to −7.7 eV, and can pull its centre too, which comes out at −2.15 eV, so neither is given as a value.", "Within 1.5 eV of the Fermi level the density of states, per eV and atom and averaged over about 0.1 eV, is highest (1.41) at −1.45 eV. It stays above half of that from −2.48 to −0.58 eV, which reaches beyond those 1.5 eV. Within 1.5 eV of the Fermi level it is lowest (0.078) at −0.05 eV.", "The remaining notes are on the crystal's structure and ground state.", "Spin–orbit coupling takes the ground state's density of states at the Fermi level from 0.09 to 0.15 per eV per atom."]}, "run_times": {"this_property": ["Our DFT code, r²SCAN+rVV10 single point with density of states (8 atoms, 200 k-points, 1,215-point k-mesh for the density of states): 33 s on 16 vCPUs (AMD EPYC)."]}}